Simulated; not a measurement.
{"formula": "CrFeNi", "space_group": "I4mm", "property": "electric field gradients and quadrupole couplings", "method": {"name": "r²SCAN", "program": "our DFT code", "known_error": "In our tests on 74 crystals, none a known magnet or with a U, 83 quadrupole couplings lay typically 10% from the measured ones, but small ones can be far off, and in four salts with nearly degenerate d orbitals Fe's Mössbauer splittings were mostly 1.6 to 3 times too large."}, "notes": ["The gradients are for atoms at rest. Vzz is the tensor's principal value of largest size. A coupling is the size of eQVzz/h, for the isotope's tabulated quadrupole moment Q (Stone, IAEA, INDC(NDS)-0833, 2021).", "The gradient at Ni is less sure than the known error says. In our repeats of gradients over 0.3 × 10²¹ V/m² that passed our other checks, our DFT code's and VASP's sizes differed by over a quarter at 17 of 48 sites of Ni and 12 of 44 of Ir, against 4% of all others.", "The gradients are those of the magnetic state, whose order, uneven filling of the orbitals or slight distortion can give a site a gradient or an asymmetry that the structure's symmetry forbids. Where it makes a site's atoms differ, the largest is given. An NQR line leaves out the hyperfine field of that order, which would split it.", "The remaining notes are on the crystal's structure and ground state.", "r²SCAN puts the magnetic metals Cr, Fe and Co too low in energy beside many of their compounds, so one that has been made can seem unstable, most of all where that element is among its competing phases.", "r²SCAN can give a metal moments that are too large, or that the real one lacks, and can choose the wrong order."], "caution": "Some of these results are doubtful; see the notes after them.", "structure": {"cell": {"a": 2.993, "c": 7.957}, "sites": [["Cr", "2a", 0, 0, 0], ["Fe", "2a", 0, 0, 0.3338], ["Ni", "2a", 0, 0, 0.6663]], "relaxed_in": "r²SCAN", "starting_structure": "a calculated one from the Alexandria database"}, "values": {"sites": {"Cr": {"Vzz_1e21_V_per_m2": -3.09, "asymmetry": 0.0, "Vzz_axis": "along c (along its bonds to Fe and Ni)", "isotope": "53Cr", "quadrupole_coupling_size_MHz": 11.2, "highest_NQR_line_MHz": 5.61}, "Fe": {"Vzz_1e21_V_per_m2": -2.35, "asymmetry": 0.0}, "Ni": {"Vzz_1e21_V_per_m2": -7.02, "asymmetry": 0.0, "isotope": "61Ni", "quadrupole_coupling_size_MHz": 27.5, "highest_NQR_line_MHz": 13.7}}}, "ground_state": {"method": "r²SCAN", "program": "our DFT code", "energy_above_hull_meV_per_atom": 214, "magnetic_order": "ferrimagnetic"}, "notes_on_the_results": {"notes": ["By Löwdin's projections, Cr's d orbitals hold 5.19 electrons, and dxy + dx²−y² − (dxz + dyz)/2 − dz² is −0.11, with z along the axis of Vzz. These counts move charge from anions to cations, so they compare only between sites with like neighbours, and to about 0.03 electron. A positive imbalance makes Vzz more positive, but uneven p orbitals, which aren't counted, often outweigh it.", "At Fe and Ni, a coarser mesh of k-points may change the gradient by up to a quarter, or by 0.04 × 10²¹ V/m² where it is small.", "The remaining notes are on the crystal's structure and ground state.", "The crystal's relaxation moved far from the starting structure."]}, "run_times": {"this_property": ["Our DFT code, r²SCAN single point with electric field gradients, 2 runs (3 atoms, spin-polarised): 80 s (10,976 k-points) and 3.1 min (30,375 k-points) on 16 vCPUs (Intel Xeon).", "Our DFT code, r²SCAN single point (3 atoms, 6,561 k-points, spin-polarised): 3.4 min on 4 vCPUs (Intel Xeon).", "Together these used 85 vCPU-minutes."]}}